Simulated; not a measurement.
{"formula": "K2GeAs2", "space_group": "Ibam", "property": "point defect", "of": {"defect": "interstitial K"}, "method": {"name": "r²SCAN+rVV10 supercell at one k-point, searched from several starting structures in PBEsol, corrected for its size, and set against HSE06's band edges", "program": "VASP 6.6.1, with our DFT code for the band edges and the permittivity, and pydefect 0.10.1 for the correction"}, "notes": ["Charges from +1 to −1 were calculated, in a supercell of 50 atoms whose images lie 12.3 Å apart. There, at one mean-value k-point, away from Γ, VASP relaxed six defect structures with PBEsol, and then, with r²SCAN+rVV10, the best at each charge that the defect held. A relaxation stops, often at its first step in the second functional, once it is predicted to gain under 4 meV more in the first or 8 meV in the second, and that gain is counted. One that runs out of steps may have up to 50 meV left. The size correction (after Kumagai and Oba) uses a static permittivity of 7.2 to 16.5 by axis.", "Only its likeliest places were calculated, so a lower one may have been missed. Only the nearest neighbours are listed, so longer bonds may be left out."], "caution": "The crystal's structure or ground state is in some doubt; see the notes after the results.", "structure": {"cell": {"a": 6.957, "b": 13.291, "c": 6.528}, "sites": [["K", "8j", 0.1662, 0.3575, 0], ["Ge", "4a", 0, 0, 0.25], ["As", "8j", 0.1736, 0.1039, 0]], "relaxed_in": "r²SCAN+rVV10", "starting_structure": "a measured one from the Crystallography Open Database"}, "values": {"host_band_gap_eV": 1.57, "stable_charges": [1, 0], "transition_levels": [{"charges": "+1/0", "above_valence_band_eV": 1.41, "below_conduction_band_eV": 0.16, "kind": "shallow donor"}], "formation_energy_with_fermi_level_at_valence_band_top_eV": {"+1": 0.26, "0": 1.67}, "formation_energy_with_fermi_level_in_mid_gap_eV": 1.04, "growth_for_these_energies": {"favours_the_defect": "most", "chemical_potentials_from_elements_at_0_K_eV": {"K": -0.58}, "in_equilibrium_with": ["elemental Ge", "solid K₅GeAs₃ from OQMD"]}, "opposite_growth": {"chemical_potentials_from_elements_at_0_K_eV": {"K": -0.98}, "in_equilibrium_with": ["solid K₂Ge₃As₃", "solid K₂As₃ (structure by analogy)"], "adds_to_formation_energy_eV": 0.4}}, "ground_state": {"method": "r²SCAN+rVV10", "program": "our DFT code", "energy_above_hull_meV_per_atom": 0, "magnetic_order": "none"}, "notes_on_the_results": {"notes": ["Aligned by the mean electrostatic potential, HSE06's valence-band top lies 0.23 eV below r²SCAN+rVV10's, and its conduction-band bottom 0.26 eV above r²SCAN+rVV10's, whose gap is 1.09 eV with the supercell's settings. Unless it is said below, a deep level stays put while those edges move, so its depth changes by that edge's shift.", "The level (+1/0) is shallow: no deeper state of its electron was found by a search that began in PBEsol, and a hydrogen-like model with a calculated band mass of 1.1 free-electron masses binds it by roughly 0.16 eV.", "At a charge of +1, it has 4 As at 3.16 Å, 4 K at 3.20 Å and 2 Ge at 3.48 Å.", "From its element at 0 K, whatever else that would form, it costs 0.58 eV less.", "The remaining notes are on the crystal's structure and ground state.", "At its size, the gap in r²SCAN+rVV10 is typically 20 to 40% too narrow, by our tests, and can be under half the real one."], "on_the_method": {"known_error": "This sort of defect wasn't checked systematically, but donors' levels deeper than 0.1 eV were 0.4 eV from measured ones on average, and anion vacancies' 0.6 eV; formation energies were 0.5 eV off for Schottky and Frenkel pairs, nearly all in halides, and a like calculation of neutral oxygen vacancies was 0.8 eV off."}}, "run_times": {"this_property": ["Our DFT code, r²SCAN single point, 2 runs (10 atoms): 6 s (32 k-points) and 16 s (128 k-points) on 4 vCPUs (AMD EPYC).", "Our DFT code, r²SCAN single point with band energies, 3 runs (10 atoms, 32 k-points): from 12 s (bands at 17 k-points) to 22 s (bands at 61 k-points) on 4 vCPUs (AMD EPYC), summing to 46 s.", "Our DFT code, HSE06 single point with band energies (10 atoms, 48 k-points, bands at 2 k-points): 22 min on 16 vCPUs (Intel Xeon).", "Our DFT code, r²SCAN single point with band energies (10 atoms, 75 k-points, bands at 4 k-points): 14 s on 4 vCPUs (Intel Xeon).", "Our DFT code, r²SCAN DFPT Γ-point phonons, permittivity and Born charges with their ground state (10 atoms, 75 k-points, further k-points of its own for the field's response): 53 s on 16 vCPUs (Intel Xeon).", "pydefect, finite-size charge corrections, 6 runs: 2 to 3 s each on 4 vCPUs (Intel Xeon), summing to 14 s.", "Its runs, timed or not, include those on the perfect crystal, and any on an element, but not those behind its hull of competing phases."]}}